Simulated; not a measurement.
{"capacitor": "A film of wurtzite Al₀.₆₇Sc₀.₃₃N (0001), 8 cation planes thick, at the polar bulk's lattice, between Pt(111) electrodes, with Sc in place of all the outermost cations at the top face", "model": "It's a periodic stack at 0 K, which starts as one domain with abrupt, coherent interfaces, though the search may move their outermost anions. One slab of the electrode joins the film's top to the next image's bottom, which shorts the capacitor. The cell's area is 27.6 Å², each plane has 3 of the film's cations, and the electrodes are strained onto it. The alloy is one ordered arrangement, with the same composition in every layer, and its rarer cations in zigzag chains of neighbours across the film, so its gap can differ from a random alloy's. Unless a change is named, the film starts stoichiometric, in whole bilayers. Polarisation is counted from the flat, layered form's, so it points to the metal-polar face.", "method": "Plane-wave PAW DFT in VASP 6.6.1 at 520 eV, with 6 irreducible k-points, Gaussian smearing of 0.15 eV and no spin. For each face the learned potential PET-MAD proposed structures, from a basin-hopping search of the registry and the outermost atoms' places, at one orientation of the electrode. Where it found several low ones, they were ranked by three DFT steps each, in a film of 6 cation planes whose middle was held as in the bulk. The whole stack's atoms and its third cell vector were then relaxed in r²SCAN+rVV10, with PET-MAD proposing the steps. Every other method is a single point on that structure. A barrier is the distance from the Fermi level to the film's band edge, extrapolated to its outermost cations along the straight line of the electrostatic potential at its middle's atoms, whose slope is the field. In a polar (001) fluorite that line is fitted with a tail from each face, which falls to 31% a plane, so its field is the one that the middle would have without the faces' distortions. r²SCAN+rVV10's edges are those of a crystal that repeats the film's middle, on a Γ-centred mesh and without spin–orbit coupling. Each other method's edges are those, moved by its difference from r²SCAN+rVV10 in the bulk. r²SCAN+rVV10, PBEsol, LDA and RPBE, whose gaps are too small, are each self-consistent in the whole stack, as is TASK, whose gap is wider. The values with HSE06's edges keep r²SCAN+rVV10's potential and Fermi level in the stack. The polarisation is the Berry phase of the crystal that repeats the middle, and the displacement field adds the electrons' response to the film's field, by PBEsol's optical permittivity. A layer's offset is null where it lacks a fifth or more of the bulk's anions. A contact is a pair within 1.2 times the sum of its covalent radii, and isn't a bond where anions lie between two metals.", "known_errors": "These ideal interfaces miss our marks against measured ones, which are rough, oxidised and full of defects. Our 52 barriers with HSE06's edges are a mean of 0.6 eV (28%) off, counting three that we couldn't calculate as wholly wrong, and their changes between electrodes 0.47 eV (94%), with 71% of signs right. In GaN the Fermi level always came out too near the valence band, by up to 1.2 eV. In our own tests, HSE06 in the whole stack differed from its edges alone by a mean of 0.15 eV, and by up to 0.7 (25%). An electrode twice as thick moved two stacks' barriers by up to 0.07 eV (3%), and Quantum ESPRESSO matched VASP's PBEsol barriers to a mean of 0.01 eV (under 1%). The barriers' changes on switching also miss our mark. Eight are a mean of 0.7 eV (130%) from measured ones, which is worse than guessing no change. SrRuO₃'s screening length on BaTiO₃ is 2.1 and 3.4 times two measured ones. An electrode twice as thick moved two stacks' changes by 0.05 eV (14 and 10%). The four built-in voltages that we checked against measurements were a mean of 1.3 V (about 190%) off, and two had the wrong sign. These energies have no measured values to be checked against. Faces of nearly the same energy can have very different barriers, and the search can miss a lower one. Between HfO₂, Hf₀.₅Zr₀.₅O₂ and ZrO₂ on one electrode, beyond the usual shift between those films, 30% of the barriers differed by over 0.25 eV (14% of their mean), and the worst by 2.5 eV, which can reverse the change on switching. So such a difference may come from the face that was found, and not from the film or electrode.", "doubts": ["Some of these results are doubtful; see the notes after them."], "the_film's_bulk": {"lattice": "stress-free", "atoms_in_its_cell": 12, "that_cell's_r²SCAN+rVV10_edges_A": [5.636, 5.657, 4.96], "angles_deg": [90.0, 90.0, 119.9], "gaps_eV": {"r²SCAN+rVV10": 3.28, "PBEsol": 2.8, "LDA": 2.75, "RPBE": 2.94, "TASK": 3.93, "HSE06": 4.2}, "the_polar_phase's_r²SCAN+rVV10_polarisation_across_the_film_uC_per_cm2": 106.3, "its_PBEsol_optical_permittivity": 5.7}, "the_electrodes": {"crystal": "fcc Pt", "face": "Pt(111)", "r²SCAN+rVV10_bulk_a_b_c_A": [3.935, 3.935, 3.935], "principal_strains_to_fit_the_film_percent": [1.8, 1.3], "atomic_planes": 5, "atoms_in_its_first_plane": {"Pt": 4}}, "on_switching": {"about": "Each polarity has its own lowest interfaces, so these include any change in their bonding or registry, which a real electrode may not follow. The effective screening length is ε₀ times the barrier's change over the displacement field's, and is negative where that bonding outweighs the imperfect screening.", "the_bottom_electrode": {"electron_barrier_with_the_polarisation_pointing_away_less_towards_it_eV": {"the_methods_agree_in_sign": "yes"}}, "the_top_electrode": {"electron_barrier_with_the_polarisation_pointing_away_less_towards_it_eV": {"the_methods_agree_in_sign": "yes", "PBEsol_on_a_finer_k-mesh": -0.69, "r²SCAN+rVV10_with_spin": -0.77}}, "built-in_voltage_as_the_top's_electron_barrier_less_the_bottom's_interpolated_to_no_displacement_field_V": {"r²SCAN+rVV10": 0.62, "PBEsol": 0.57, "LDA": 0.57, "RPBE": 0.58, "TASK": 0.64, "the_methods_agree_in_sign": "yes"}, "mean_of_the_two_electron_barriers_upwards_less_downwards_eV": {"r²SCAN+rVV10": 0.31, "PBEsol": 0.29, "LDA": 0.28, "RPBE": 0.29, "TASK": 0.35, "the_methods_agree_in_sign": "yes"}, "energy_polarised_upwards_less_downwards_J_per_m2": {"r²SCAN+rVV10": -0.78, "PBEsol": -0.59, "LDA": -0.55, "RPBE": -0.81, "the_methods_agree_in_sign": "yes", "PBEsol_on_a_finer_k-mesh": -0.6, "r²SCAN+rVV10_with_spin": -0.78}, "r²SCAN+rVV10_voltage_on_the_top_electrode_that_would_make_both_equally_stable_to_first_order_V": 0.35}, "what_the_change_does": {"about": "These are against the same capacitor with no change. The changed face was searched afresh, so they include any change in its reconstruction or registry, which can outweigh a small change's own effect.", "without_the_change": "It stays polar, with 102% of the bulk's polarisation across its middle.", "polarised_upwards": {"outcome": "It stays polar, with 105% of the bulk's polarisation across its middle.", "shift_of_the_top's_electron_barrier_eV": {"r²SCAN+rVV10": 0.85, "PBEsol": 0.77, "LDA": 0.76, "RPBE": 0.78, "TASK": 0.91, "the_methods_agree_in_sign": "yes"}}, "polarised_downwards": {"outcome": "It stays polar, with 98% of the bulk's polarisation across its middle.", "shift_of_the_top's_electron_barrier_eV": {"r²SCAN+rVV10": 0.42, "PBEsol": 0.39, "LDA": 0.39, "RPBE": 0.39, "TASK": 0.42, "the_methods_agree_in_sign": "yes"}}}, "polarised_upwards": {"outcome": "It stays polar, with 105% of the bulk's polarisation across its middle.", "between_the_outermost_cation_planes_A": 17.69, "barriers_at_the_bottom_and_top_eV": {"HSE06's edges on r²SCAN+rVV10's line-up": {"for_electrons": [2.3, 3.41], "for_holes": [2.02, 0.91]}, "r²SCAN+rVV10": {"for_electrons": [1.96, 3.07], "for_holes": [1.45, 0.34]}, "PBEsol": {"for_electrons": [1.64, 2.65], "for_holes": [1.28, 0.27]}, "LDA": {"for_electrons": [1.6, 2.59], "for_holes": [1.27, 0.28]}, "RPBE": {"for_electrons": [1.74, 2.76], "for_holes": [1.32, 0.3]}, "TASK": {"for_electrons": [2.45, 3.64], "for_holes": [1.6, 0.41]}, "PBEsol_on_a_finer_k-mesh": {"for_electrons": [1.62, 2.63], "for_holes": [1.3, 0.29]}, "r²SCAN+rVV10_with_spin": {"for_electrons": [1.96, 3.07], "for_holes": [1.45, 0.34]}}, "r²SCAN+rVV10_in_the_middle": {"upward_polarisation_of_its_structure_at_no_field_uC_per_cm2": 111.5, "upward_displacement_field_uC_per_cm2": 114.6, "strain_across_the_film_percent": 0.6}, "r²SCAN+rVV10_cation_planes_from_the_bottom": {"height_A": [0.0, 2.52, 5.02, 7.52, 10.02, 12.5, 14.98, 17.69], "cations'_offset_above_their_layer's_anions_A": [0.46, 0.54, 0.54, 0.53, 0.53, 0.53, 0.53, 0.75], "that_offset_in_the_bulk_A": [0.5, 0.5, 0.5, 0.5, 0.5, 0.5, 0.5, 0.5], "states_at_the_Fermi_level_per_eV_and_cation": [0.022, 0.0024, 0.00033, 8.2e-05, 0.00015, 0.00064, 0.0033, 0.023], "cations'_mean_Bader_charge_e": [2.23, 2.22, 2.22, 2.23, 2.23, 2.22, 2.23, 1.8]}, "r²SCAN+rVV10_interfaces": {"bottom": {"outermost_cations_to_the_electrode's_first_plane_A": 2.58, "that_plane's_buckling_A": 0.38, "outermost_non-metals'_heights_beyond_those_cations_A": {"N": [0.35, 0.51, 0.52]}, "contacts_from_the_film_to_the_electrode": [{"pair": "N–Pt", "per_nm2": 10.9, "shortest_and_mean_A": [2.09, 2.11]}, {"pair": "Sc–Pt", "per_nm2": 14.5, "shortest_and_mean_A": [2.68, 3.33]}, {"pair": "Al–Pt", "per_nm2": 21.7, "shortest_and_mean_A": [3.02, 3.06]}], "Bader_charge_of_the_electrode's_nearer_half_e_per_nm2": 0.73, "outermost_non-metals'_mean_Bader_charges_e": {"N": -1.81}, "search": "PET-MAD relaxed 192 structures, and DFT tried 4. In J/m² over the chosen one they had 0.00, 0.01, 0.24, 0.23 in r²SCAN+rVV10, roughly, and 0.00, 0.07, 0.19, 0.21 on PET-MAD."}, "top": {"outermost_cations_to_the_electrode's_first_plane_A": 2.55, "that_plane's_buckling_A": 0.03, "outermost_non-metals'_heights_beyond_those_cations_A": {"N": [-0.77, -0.77, -0.72]}, "contacts_from_the_film_to_the_electrode": [{"pair": "Sc–Pt", "per_nm2": 28.9, "shortest_and_mean_A": [2.7, 3.04]}], "Bader_charge_of_the_electrode's_nearer_half_e_per_nm2": -4.92, "outermost_non-metals'_mean_Bader_charges_e": {"N": -1.85}, "search": "PET-MAD relaxed 192 structures, and DFT tried 3. In J/m² over the chosen one they had 0.00, 0.02, 0.22 in r²SCAN+rVV10, roughly, and 0.00, 0.01, 0.26 on PET-MAD."}}, "r²SCAN+rVV10_structure": {"formula": "N24Sc10Al14Pt20", "cell_A": [[5.636, 0.0, 0.0], [-2.818, 4.905, 0.0], [-0.474, 1.613, 31.833]], "atoms_x_y_z_A": "Pt 2.84 3.24 -4.87; Pt 4.15 0.81 -4.87; Pt 1.40 0.89 -4.85; Pt -0.02 3.29 -4.81; Pt 5.61 0.00 -2.83; Pt 4.29 2.33 -2.53; Pt 1.47 2.59 -2.52; Pt -0.20 4.90 -2.45; N -1.06 1.87 -0.52; N 1.76 3.07 -0.51; N 2.12 0.02 -0.35; Sc 5.60 0.02 -0.16; Al 0.01 3.25 0.08; Al 2.83 1.68 0.08; N 0.08 3.15 1.95; N 2.90 1.79 1.95; N 5.50 0.02 2.05; Sc 1.93 0.02 2.49; Al -0.95 1.68 2.54; Al 1.87 3.26 2.54; N -1.02 1.79 4.42; N 1.80 3.15 4.42; N 2.02 0.02 4.62; Sc 5.57 0.02 4.99; Al 0.02 3.24 5.04; Al 2.83 1.70 5.04; N 0.09 3.14 6.92; N 2.91 1.80 6.92; N 5.50 0.02 7.12; Sc 1.95 0.02 7.47; Al -0.95 1.70 7.54; Al 1.87 3.24 7.54; N -1.02 1.80 9.41; N 1.79 3.14 9.41; N 2.03 0.02 9.62; Sc 5.57 0.02 9.97; Al 0.02 3.23 10.04; Al 2.84 1.71 10.04; N 0.11 3.12 11.91; N 2.92 1.81 11.91; N 5.49 0.02 12.12; Sc 1.96 0.02 12.41; Al -0.95 1.71 12.55; Al 1.87 3.23 12.55; N -1.02 1.81 14.43; N 1.80 3.13 14.43; N 2.06 0.02 14.51; Sc 5.61 0.02 14.89; Al 0.01 3.27 15.03; Al 2.83 1.67 15.03; N 0.03 3.26 16.92; N 2.86 1.68 16.92; N 5.61 0.02 16.97; Sc 1.90 0.02 17.59; Sc 1.90 3.27 17.74; Sc -0.92 1.67 17.75; Pt 0.87 2.40 20.23; Pt 2.28 4.88 20.24; Pt 3.68 2.46 20.24; Pt -0.50 4.88 20.26; Pt -1.93 4.07 22.53; Pt 0.89 4.06 22.53; Pt 2.28 1.61 22.53; Pt -0.54 1.61 22.53; Pt -0.51 3.26 24.76; Pt 3.71 0.79 24.76; Pt 2.31 3.25 24.76; Pt 0.90 0.81 24.77"}}, "polarised_downwards": {"outcome": "It stays polar, with 98% of the bulk's polarisation across its middle.", "between_the_outermost_cation_planes_A": 17.52, "barriers_at_the_bottom_and_top_eV": {"HSE06's edges on r²SCAN+rVV10's line-up": {"for_electrons": [2.45, 2.63], "for_holes": [1.63, 1.45]}, "r²SCAN+rVV10": {"for_electrons": [2.11, 2.29], "for_holes": [1.05, 0.87]}, "PBEsol": {"for_electrons": [1.77, 1.94], "for_holes": [0.91, 0.74]}, "LDA": {"for_electrons": [1.72, 1.91], "for_holes": [0.91, 0.72]}, "RPBE": {"for_electrons": [1.87, 2.05], "for_holes": [0.95, 0.77]}, "TASK": {"for_electrons": [2.63, 2.77], "for_holes": [1.18, 1.04]}, "PBEsol_on_a_finer_k-mesh": {"for_electrons": [1.76, 1.94], "for_holes": [0.92, 0.74]}, "r²SCAN+rVV10_with_spin": {"for_electrons": [2.11, 2.29], "for_holes": [1.05, 0.87]}}, "r²SCAN+rVV10_in_the_middle": {"upward_polarisation_of_its_structure_at_no_field_uC_per_cm2": -104.3, "upward_displacement_field_uC_per_cm2": -103.8, "strain_across_the_film_percent": 0.0}, "r²SCAN+rVV10_cation_planes_from_the_bottom": {"height_A": [0.0, 2.53, 5.0, 7.47, 9.96, 12.44, 14.92, 17.52], "cations'_offset_above_their_layer's_anions_A": [-0.55, -0.49, -0.49, -0.5, -0.5, -0.49, -0.51, -0.56], "that_offset_in_the_bulk_A": [-0.5, -0.5, -0.5, -0.5, -0.5, -0.5, -0.5, -0.5], "states_at_the_Fermi_level_per_eV_and_cation": [0.017, 0.0093, 0.00082, 0.00037, 0.0001, 0.00032, 0.0026, 0.04], "cations'_mean_Bader_charge_e": [2.19, 2.23, 2.23, 2.23, 2.23, 2.23, 2.23, 1.79]}, "r²SCAN+rVV10_interfaces": {"bottom": {"outermost_cations_to_the_electrode's_first_plane_A": 2.41, "that_plane's_buckling_A": 0.12, "outermost_non-metals'_heights_beyond_those_cations_A": {"N": [-0.6, -0.6, -0.45]}, "contacts_from_the_film_to_the_electrode": [{"pair": "Al–Pt", "per_nm2": 10.9, "shortest_and_mean_A": [2.52, 2.69]}, {"pair": "Sc–Pt", "per_nm2": 14.5, "shortest_and_mean_A": [2.7, 3.15]}], "Bader_charge_of_the_electrode's_nearer_half_e_per_nm2": -5.18, "outermost_non-metals'_mean_Bader_charges_e": {"N": -2.17}, "search": "PET-MAD relaxed 192 structures, and DFT tried 4. In J/m² over the chosen one they had 0.00, 0.02, 0.01, 0.26 in r²SCAN+rVV10, roughly, and 0.00, 0.01, 0.03, 0.30 on PET-MAD."}, "top": {"outermost_cations_to_the_electrode's_first_plane_A": 2.67, "that_plane's_buckling_A": 0.09, "outermost_non-metals'_heights_beyond_those_cations_A": {"N": [-0.28, 0.61, 1.34]}, "contacts_from_the_film_to_the_electrode": [{"pair": "N–Pt", "per_nm2": 14.5, "shortest_and_mean_A": [2.06, 2.11]}, {"pair": "Sc–Pt", "per_nm2": 36.2, "shortest_and_mean_A": [2.76, 3.25]}], "Bader_charge_of_the_electrode's_nearer_half_e_per_nm2": 0.62, "outermost_non-metals'_mean_Bader_charges_e": {"N": -1.47}, "search": "PET-MAD relaxed 192 structures, and DFT tried 3. In J/m² over the chosen one they had 0.00, 0.20, 0.00 in r²SCAN+rVV10, roughly, and -0.15, -0.01, 0.00 on PET-MAD."}}, "r²SCAN+rVV10_structure": {"formula": "N24Sc10Al14Pt20", "cell_A": [[5.636, 0.0, 0.0], [-2.818, 4.905, 0.0], [-0.149, 2.646, 31.624]], "atoms_x_y_z_A": "Pt -1.35 3.95 -6.94; Pt 1.48 3.92 -6.94; Pt 0.06 1.49 -6.94; Pt 2.87 1.50 -6.91; Pt 1.46 0.67 -4.73; Pt 0.06 3.10 -4.73; Pt 2.89 3.13 -4.69; Pt 4.30 0.65 -4.67; Pt 0.03 4.73 -2.48; Pt 1.45 2.27 -2.42; Pt 4.29 2.30 -2.38; Pt 2.88 4.72 -2.36; Al -1.66 3.26 -0.01; Sc 3.91 0.04 0.00; Al 1.15 1.70 0.01; N 0.36 0.03 0.45; N 2.94 1.81 0.60; N 0.12 3.17 0.60; Al 0.19 3.27 2.48; Al 3.01 1.70 2.49; Sc 0.25 0.03 2.62; N 3.80 0.03 2.92; N 1.23 1.82 3.07; N -1.59 3.15 3.08; Al -1.67 3.25 4.96; Al 1.15 1.72 4.96; Sc 3.88 0.03 5.08; N 0.35 0.03 5.34; N 2.92 1.82 5.57; N 0.10 3.15 5.57; Al 3.01 1.72 7.45; Al 0.19 3.25 7.45; Sc 0.28 0.03 7.52; N 3.82 0.03 7.83; N -1.59 3.16 8.04; N 1.23 1.81 8.05; Al -1.66 3.27 9.93; Al 1.15 1.70 9.94; Sc 3.91 0.03 10.01; N 0.35 0.03 10.36; N 2.94 1.81 10.50; N 0.12 3.16 10.50; Al 3.02 1.69 12.38; Al 0.19 3.27 12.38; Sc 0.25 0.02 12.58; N 3.79 0.03 12.84; N 1.24 1.84 12.95; N -1.58 3.11 13.00; Al 1.15 1.76 14.80; Al -1.67 3.23 14.87; Sc 3.88 0.05 15.09; N 0.42 0.05 15.12; N 0.07 3.07 15.57; N 2.83 1.89 15.59; N 4.18 0.10 17.24; Sc 0.48 0.20 17.27; Sc 0.42 3.32 17.63; Sc 3.19 1.77 17.66; N -1.52 3.49 18.13; N 1.31 1.67 18.86; Pt -0.16 0.88 20.14; Pt -1.52 3.35 20.18; Pt 2.72 0.81 20.22; Pt 1.35 3.33 20.23; Pt 4.14 0.05 22.34; Pt -0.11 2.51 22.49; Pt 2.74 2.50 22.50; Pt 1.29 0.04 22.51"}}, "notes_on_the_results": {"doubts": ["With the film polarised upwards, in PBEsol and LDA a band edge at a face is within 0.3 eV of the Fermi level or past it, which may pin those methods there."]}, "run_times": ["r²SCAN+rVV10 relaxation of the film's bulk crystal in VASP (12 atoms): 1,844 s on 32 vCPUs (AMD EPYC).", "r²SCAN+rVV10, PBEsol, LDA, RPBE, TASK band edges of the film's bulk crystal in VASP (12 atoms): 82 s on 32 vCPUs (Intel Xeon).", "HSE06 band edges of the film's bulk crystal in VASP (12 atoms): 927 s on 32 vCPUs (AMD EPYC).", "r²SCAN+rVV10 Berry phases and PBEsol optical permittivity of the film's bulk crystal in VASP (12 atoms): 672 s on 32 vCPUs (AMD EPYC).", "r²SCAN+rVV10 relaxation of an electrode's bulk crystal in VASP (4 atoms): 309 s on 16 vCPUs (AMD EPYC).", "search for an interface's structure with the learned potential PET-MAD, 4 runs (44 atoms): 189 to 375 s each on 32 vCPUs (AMD EPYC, Intel Xeon).", "first relaxation of a capacitor with the learned potential PET-MAD, 16 runs (56 to 68 atoms): 10 to 23 s each on 8 vCPUs (AMD EPYC, Intel Xeon).", "r²SCAN+rVV10 relaxation of a capacitor in VASP, with steps from PET-MAD, 16 runs (56 to 68 atoms): 447 to 1,126 s each on 32 vCPUs (AMD EPYC, Intel Xeon).", "r²SCAN+rVV10 single point of a capacitor in VASP, with Bader charges by critic2, 3 runs (68 atoms): 454 to 491 s each on 32 vCPUs (AMD EPYC, Intel Xeon).", "PBEsol, LDA, RPBE single points of a capacitor in VASP, 3 runs (68 atoms): 442 to 465 s each on 32 vCPUs (AMD EPYC, Intel Xeon).", "PBEsol single point of a capacitor in VASP, 3 runs (68 atoms): 450 to 540 s each on 32 vCPUs (AMD EPYC).", "r²SCAN+rVV10 single point of a capacitor with spin in VASP, 3 runs (68 atoms): 821 to 1,478 s each on 32 vCPUs (AMD EPYC).", "TASK single point of a capacitor in VASP, 3 runs (68 atoms): 407 to 560 s each on 32 vCPUs (AMD EPYC).", "r²SCAN+rVV10 band edges and Berry phase of a crystal that repeats the film's middle in VASP, 3 runs (12 atoms): 76 to 129 s each on 32 vCPUs (AMD EPYC)."]}